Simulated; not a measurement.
{"material": "amorphous SiO₂/largely crystalline HfO₂ with an oxide layer of 75% Yb and 25% Ba", "family": "dipole layers between amorphous silica and largely crystalline hafnia", "design": {"dopant": "Ba", "codopant": "Yb", "share": 75}, "added_cations_1e14_per_cm2": {"Ba": 1.81, "Yb": 5.44}, "method": "Learned potentials made this structure. NEP89 quenched the two films, and PET-MAD relaxed them, and then, with every mass set to 25 u, melted the middle of the stack at 5000 K, held it at 3200 K for 4.5 ps, cooled it to 1400 K in 9 ps and then to 100 K, and relaxed it. r²SCAN in VASP at 420 eV (PAW, Γ point, dipole correction) then relaxed it for up to 12 steps, towards 0.12 eV/Å. Atoms tagged 0 stayed where the potentials put them, and those tagged 2 moved as one body. A threshold shift is the vacuum step of a blank, which is the same stack with a layer of HfO₂, less this stack's. The learned potential is poor for open 4f shells, so it melted Lu in place of Yb, and only the DFT relaxation tells the two apart. There Yb is trivalent, with its 4f electrons held in the core, so their levels are left out of the gap. Our DFT code has no PAW file of Eu, Gd or Yb with 4f in the core, so VASP calculated these cells. The undoped ones are our DFT code's.", "check_against_measurements": "This method missed its check: for six elements, differences between mean shifts were 0.32 V off, where 0.25 was allowed and predicting no change gives 0.44. That supports a large change's direction, and not its size. The other quantities are unchecked. No measured shift was compared for Ba. No measured shift was compared for Yb.", "limits": "There is no silicon channel, gate metal or fixed charge, and the layer was put at the interface by hand. The potentials have no explicit long-range electrostatics. PET-MAD's energies favour large dipoles more than r²SCAN's do, so it probably exaggerates differences between layers. The slab's free faces can set its gap. The melt's height is fixed by an assumed volume for each oxide, which the added thickness mostly repeats.", "note": "This is one small glass. Its step scatters from glass to glass by 0.6 to 1.2 V, depending on the layer, so only the mean of many is a prediction. A state's shares are of its weight inside VASP's PAW spheres, and another division would give other shares.", "zero_of_the_shifts": "The blank only adds HfO₂ to HfO₂, which should shift nothing, yet its vacuum step lies 0.26 ± 0.05 V from that of the stack with no layer, for an unknown cause. So the zero of these shifts is unsure by about that much, and those from the blank were mostly more negative than the measured ones.", "threshold_shift_of_all_cells_V": {"mean": -0.688, "standard_error": 0.084, "cells": 128, "mean_from_the_stack_with_no_layer": -0.423}, "r2SCAN": {"vacuum_step_hafnia_less_silica_eV": -0.538, "slab_gap_eV": 4.335, "highest_filled_state_shares": {"O": 0.91, "Si": 0.0, "Hf": 0.06, "Yb": 0.03, "Ba": 0.0}, "lowest_empty_state_shares": {"O": 0.14, "Si": 0.0, "Hf": 0.86, "Yb": 0.0, "Ba": 0.0}, "threshold_shift_V": -1.006, "largest_force_left_eV_per_angstrom": 0.172, "dopants": {"Ba": {"effective_coordination_number": 6.43, "oxygen_bond_angstrom": 2.748, "share_of_its_oxygens_on_Si": 0.5, "share_of_its_oxygens_on_Hf": 0.75}, "Yb": {"effective_coordination_number": 4.93, "oxygen_bond_angstrom": 2.165, "share_of_its_oxygens_on_Si": 0.52, "share_of_its_oxygens_on_Hf": 0.56}}, "Si_O_Si_bridges": 39, "oxygens_on_one_Si": 18, "O_O_bonds": 0}, "structure_from_the_learned_potentials": {"cell_angstrom": [10.5, 10.5, 29.0], "elements": "O Si Si Si O O O Si O O O O O O O Si O O Si Si O O Si O O Si O O Si O Si O Si O Si O O O Si O O O O O Si Si O O O Si O O O O Si O O Si O O O O O Si O Si O Si Si Si O O O O O Hf O Hf O O Hf Hf Hf Hf Hf O O O Hf O O O O Hf O Hf O O O O O O O O O O O O O Hf O Hf Hf O Hf Hf O O O O Hf Hf O O O Hf O O Hf O Hf Hf Hf O O O Hf O O O O Hf O O O Yb O O Yb O O O Yb O Yb O Ba O Yb Yb O O Ba", "tags": "1110101001101010110001001000111010000111111011110110101010000101001110101111211111112121212222212212122212221221222111112111222111222211221221211111111111111111111", "positions_angstrom": [[10.185, 2.02, 18.585], [6.868, 8.24, 10.246], [6.883, 9.908, 15.37], [6.634, 8.382, 7.373], [5.824, 6.958, 10.132], [3.826, 2.789, 8.688], [8.379, 7.626, 10.292], [9.465, 2.589, 8.141], [0.504, 2.255, 7.677], [7.071, 5.707, 13.974], [0.32, 8.614, 10.434], [0.215, 10.23, 7.635], [7.378, 1.628, 11.727], [9.564, 5.928, 5.954], [6.499, 9.061, 11.535], [0.152, 10.073, 5.999], [2.194, 0.207, 12.26], [6.663, 4.886, 11.482], [8.408, 1.641, 5.704], [4.251, 2.934, 7.149], [5.741, 6.997, 7.375], [1.76, 10.298, 19.673], [5.97, 5.375, 7.296], [7.142, 5.053, 6.232], [3.069, 8.051, 11.705], [5.689, 0.572, 5.966], [8.088, 7.968, 6.83], [10.138, 7.206, 8.264], [2.74, 0.872, 10.907], [10.388, 5.937, 10.446], [5.846, 5.344, 10.184], [8.391, 1.663, 7.339], [3.335, 3.55, 10.021], [6.766, 9.087, 8.816], [2.854, 0.858, 6.012], [1.548, 0.157, 5.34], [4.211, 0.313, 5.296], [1.427, 0.751, 9.845], [9.904, 7.37, 9.863], [3.233, 6.688, 14.045], [4.361, 4.729, 10.389], [8.156, 6.582, 16.219], [1.825, 4.122, 9.933], [4.683, 4.481, 6.849], [6.89, 6.781, 15.274], [6.461, 1.585, 13.115], [1.921, 5.75, 12.019], [9.156, 2.476, 9.788], [3.076, 2.492, 6.087], [7.246, 4.447, 12.927], [8.698, 3.771, 12.398], [6.43, 4.784, 8.732], [2.255, 6.639, 9.45], [9.149, 4.119, 7.745], [2.275, 7.137, 12.837], [2.651, 0.53, 7.622], [6.866, 8.368, 14.725], [9.586, 7.378, 6.731], [9.504, 0.503, 5.306], [8.792, 3.213, 5.306], [6.974, 1.133, 5.116], [3.257, 2.372, 11.123], [6.045, 9.573, 6.461], [10.383, 3.53, 16.549], [5.433, 1.809, 7.003], [8.686, 4.574, 6.251], [9.997, 1.58, 12.155], [8.8, 2.398, 11.408], [1.492, 5.631, 10.446], [1.196, 0.878, 8.256], [6.469, 3.17, 13.592], [10.424, 8.464, 5.834], [8.58, 7.847, 20.223], [10.367, 0.048, 14.309], [8.466, 10.231, 19.396], [10.337, 9.073, 19.575], [10.304, 1.206, 22.069], [3.149, 3.702, 19.76], [9.48, 2.152, 16.134], [10.398, 7.467, 18.321], [10.423, 2.032, 14.174], [1.817, 6.582, 18.451], [10.191, 3.692, 19.731], [6.855, 9.107, 19.78], [6.804, 4.985, 23.458], [5.506, 10.179, 16.19], [5.056, 8.937, 23.822], [5.062, 7.699, 20.211], [5.056, 7.569, 22.352], [0.011, 10.177, 17.814], [3.3, 3.735, 21.872], [6.804, 6.453, 22.063], [10.308, 3.735, 21.875], [10.304, 4.984, 23.46], [3.302, 1.206, 22.066], [1.567, 1.218, 18.163], [5.051, 3.688, 23.822], [1.557, 8.934, 23.824], [2.887, 0.264, 16.869], [10.303, 6.454, 22.067], [1.686, 7.817, 20.151], [1.556, 3.687, 23.834], [1.553, 0.877, 23.884], [8.554, 0.88, 23.883], [3.74, 9.35, 14.225], [8.55, 6.132, 23.881], [6.811, 3.733, 21.874], [5.055, 0.878, 23.876], [3.418, 2.153, 18.526], [5.055, 2.319, 22.351], [6.812, 8.982, 21.869], [8.698, 0.957, 17.757], [1.553, 7.569, 22.349], [1.553, 6.13, 23.881], [8.555, 7.571, 22.35], [5.219, 6.637, 18.324], [1.908, 6.745, 16.476], [4.546, 2.29, 15.902], [6.456, 5.126, 18.543], [3.509, 7.982, 18.109], [10.304, 10.231, 23.455], [3.422, 9.187, 19.769], [1.536, 2.52, 20.233], [6.818, 7.878, 18.251], [3.306, 6.455, 22.067], [6.806, 10.234, 23.454], [10.306, 8.983, 21.868], [5.063, 2.998, 20.264], [4.908, 1.229, 17.48], [8.508, 2.421, 20.311], [1.553, 2.322, 22.358], [8.556, 2.323, 22.356], [3.303, 10.23, 23.453], [8.559, 3.689, 23.833], [0.064, 4.046, 15.023], [6.842, 1.956, 18.118], [3.303, 4.983, 23.458], [6.808, 1.205, 22.064], [1.376, 3.048, 17.05], [5.056, 6.131, 23.884], [8.558, 8.937, 23.825], [6.945, 3.526, 19.722], [3.303, 8.982, 21.867], [8.571, 4.889, 19.956], [1.825, 2.127, 14.232], [3.434, 0.87, 14.743], [3.63, 5.347, 18.604], [8.116, 10.06, 16.399], [3.609, 7.968, 15.737], [5.11, 10.234, 19.272], [1.326, 4.958, 19.543], [3.796, 10.285, 10.33], [2.392, 8.613, 9.813], [0.954, 7.984, 13.294], [0.316, 9.832, 12.408], [4.951, 1.05, 12.972], [2.852, 4.36, 15.19], [5.416, 6.668, 16.126], [8.484, 6.323, 18.392], [4.597, 9.494, 12.283], [7.148, 0.544, 14.192], [9.74, 4.495, 17.687], [10.204, 8.309, 15.731]]}, "structure_after_r2SCAN": {"cell_angstrom": [10.5, 10.5, 29.0], "elements": "O Si Si Si O O O Si O O O O O O O Si O O Si Si O O Si O O Si O O Si O Si O Si O Si O O O Si O O O O O Si Si O O O Si O O O O Si O O Si O O O O O Si O Si O Si Si Si O O O O O Hf O Hf O O Hf Hf Hf Hf Hf O O O Hf O O O O Hf O Hf O O O O O O O O O O O O O Hf O Hf Hf O Hf Hf O O O O Hf Hf O O O Hf O O Hf O Hf Hf Hf O O O Hf O O O O Hf O O O Yb O O Yb O O O Yb O Yb O Ba O Yb Yb O O Ba", "tags": "1110101001101010110001001000111010000111111011110110101010000101001110101111211111112121212222212212122212221221222111112111222111222211221221211111111111111111111", "positions_angstrom": [[11.032, 1.883, 18.426], [6.982, 8.232, 10.236], [7.558, 9.769, 15.292], [6.634, 8.382, 7.373], [5.982, 6.917, 10.179], [3.826, 2.789, 8.688], [8.509, 7.68, 10.285], [9.465, 2.589, 8.141], [0.504, 2.255, 7.677], [7.596, 5.636, 13.837], [0.512, 8.568, 10.381], [0.215, 10.23, 7.635], [7.771, 1.508, 11.724], [9.564, 5.928, 5.954], [6.643, 9.084, 11.51], [0.152, 10.073, 5.999], [2.438, 0.02, 12.094], [6.81, 4.773, 11.459], [8.408, 1.641, 5.704], [4.251, 2.934, 7.149], [5.741, 6.997, 7.375], [2.567, 10.051, 19.556], [5.97, 5.375, 7.296], [7.142, 5.053, 6.232], [3.381, 7.958, 11.545], [5.689, 0.572, 5.966], [8.088, 7.968, 6.83], [10.138, 7.206, 8.264], [2.864, 0.825, 10.775], [10.49, 5.936, 10.47], [5.944, 5.301, 10.224], [8.391, 1.663, 7.339], [3.409, 3.525, 10.055], [6.766, 9.087, 8.816], [2.854, 0.858, 6.012], [1.548, 0.157, 5.34], [4.211, 0.313, 5.296], [1.479, 0.782, 9.832], [10.022, 7.364, 9.862], [3.722, 6.619, 13.856], [4.449, 4.696, 10.433], [8.892, 6.368, 16.055], [1.888, 4.065, 9.964], [4.683, 4.481, 6.849], [7.607, 6.659, 15.155], [6.886, 1.482, 13.12], [2.141, 5.708, 11.953], [9.333, 2.401, 9.765], [3.076, 2.492, 6.087], [7.604, 4.368, 12.819], [9.023, 3.769, 12.214], [6.43, 4.784, 8.732], [2.304, 6.572, 9.361], [9.149, 4.119, 7.745], [2.66, 7.058, 12.732], [2.651, 0.53, 7.622], [7.653, 8.248, 14.631], [9.586, 7.378, 6.731], [9.504, 0.503, 5.306], [8.792, 3.213, 5.306], [6.974, 1.133, 5.116], [3.382, 2.307, 11.117], [6.045, 9.573, 6.461], [11.238, 3.362, 16.44], [5.433, 1.809, 7.003], [8.686, 4.574, 6.251], [10.391, 1.573, 12.132], [9.146, 2.33, 11.396], [1.587, 5.594, 10.424], [1.196, 0.878, 8.256], [6.905, 3.084, 13.561], [10.424, 8.464, 5.834], [9.423, 7.625, 20.048], [10.916, -0.014, 14.277], [9.281, 10.019, 19.264], [11.155, 8.861, 19.435], [11.178, 0.975, 21.878], [4.02, 3.487, 19.594], [10.25, 2.041, 16.055], [11.244, 7.281, 18.194], [11.106, 1.94, 14.081], [2.648, 6.346, 18.314], [11.056, 3.522, 19.584], [7.685, 8.881, 19.612], [7.678, 4.754, 23.266], [6.168, 9.912, 16.124], [5.929, 8.706, 23.631], [5.91, 7.483, 20.031], [5.929, 7.338, 22.161], [0.788, 10.015, 17.709], [4.173, 3.503, 21.681], [7.677, 6.221, 21.872], [11.181, 3.503, 21.684], [11.177, 4.752, 23.269], [4.176, 0.974, 21.875], [2.383, 1.026, 18.112], [5.925, 3.456, 23.631], [2.43, 8.702, 23.632], [3.613, -0.004, 16.846], [11.177, 6.222, 21.876], [2.56, 7.575, 19.996], [2.43, 3.456, 23.643], [2.427, 0.645, 23.693], [9.427, 0.649, 23.692], [4.155, 9.258, 14.151], [9.424, 5.9, 23.69], [7.685, 3.501, 21.683], [5.929, 0.647, 23.685], [4.257, 1.899, 18.426], [5.928, 2.088, 22.16], [7.685, 8.751, 21.678], [9.524, 0.798, 17.672], [2.427, 7.337, 22.158], [2.426, 5.899, 23.69], [9.428, 7.339, 22.158], [6.04, 6.438, 18.153], [2.696, 6.52, 16.354], [5.312, 2.066, 15.877], [7.297, 4.948, 18.4], [4.314, 7.746, 17.958], [11.178, 9.999, 23.264], [4.24, 8.959, 19.599], [2.396, 2.296, 20.059], [7.654, 7.665, 18.084], [4.179, 6.223, 21.876], [7.68, 10.002, 23.262], [11.18, 8.752, 21.677], [5.93, 2.787, 20.088], [5.771, 1.02, 17.42], [9.356, 2.21, 20.121], [2.427, 2.09, 22.167], [9.43, 2.092, 22.165], [4.177, 9.999, 23.262], [9.433, 3.457, 23.642], [0.861, 3.897, 14.91], [7.661, 1.775, 17.991], [4.176, 4.751, 23.267], [7.681, 0.973, 21.873], [2.239, 2.823, 16.881], [5.929, 5.899, 23.693], [9.431, 8.706, 23.634], [7.797, 3.336, 19.558], [4.177, 8.751, 21.676], [9.425, 4.68, 19.794], [2.506, 1.958, 14.078], [4.018, 0.733, 14.841], [4.481, 5.129, 18.449], [8.8, 9.994, 16.303], [4.3, 7.821, 15.615], [5.945, 10.002, 19.135], [2.211, 4.733, 19.436], [3.933, 10.295, 10.123], [2.579, 8.539, 9.732], [1.364, 7.923, 13.225], [0.565, 9.712, 12.385], [5.364, 0.987, 12.982], [3.614, 4.222, 14.961], [6.14, 6.544, 15.989], [9.312, 6.118, 18.236], [4.739, 9.558, 12.152], [7.652, 0.438, 14.134], [10.684, 4.388, 17.571], [10.914, 8.184, 15.675]]}, "run_times": ["melt and quench of 2 cells with the learned potential PET-MAD, 64 runs (163 atoms): 3,443 to 9,035 s each on 4 vCPUs (AMD EPYC, Intel Xeon).", "r²SCAN relaxation in VASP, 128 runs (163 atoms): 1,469 to 5,126 s each on 16 vCPUs (AMD EPYC, Intel Xeon).", "HSE06 single point in VASP, 4 runs (163 atoms): 1,320 to 2,649 s each on 16 vCPUs (AMD EPYC, Intel Xeon)."]}